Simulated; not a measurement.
{"material": "amorphous SiO₂/largely crystalline HfO₂ with an oxide layer of 75% La and 25% Ba", "family": "dipole layers between amorphous silica and largely crystalline hafnia", "design": {"dopant": "La", "codopant": "Ba", "share": 25}, "added_cations_1e14_per_cm2": {"Ba": 1.81, "La": 5.44}, "method": "Learned potentials made this structure. NEP89 quenched the two films, and PET-MAD relaxed them, and then, with every mass set to 25 u, melted the middle of the stack at 5000 K, held it at 3200 K for 4.5 ps, cooled it to 1400 K in 9 ps and then to 100 K, and relaxed it. r²SCAN at 500 eV (PAW, Γ point, dipole correction) then relaxed it for up to 12 steps, towards 0.12 eV/Å. Atoms tagged 0 stayed where the potentials put them, and those tagged 2 moved as one body. The undoped stacks' and crystalline oxides' values were calculated beforehand in the DFT code, with the same PAW files. A threshold shift is the vacuum step of a blank, which is the same stack with a layer of HfO₂, less this stack's.", "check_against_measurements": "This method missed its check: for six elements, differences between mean shifts were 0.32 V off, where 0.25 was allowed and predicting no change gives 0.44. That supports a large change's direction, and not its size. The other quantities are unchecked. No measured shift was compared for Ba.", "limits": "There is no silicon channel, gate metal or fixed charge, and the layer was put at the interface by hand. The potentials have no explicit long-range electrostatics. PET-MAD's energies favour large dipoles more than r²SCAN's do, so it probably exaggerates differences between layers. The slab's free faces can set its gap. The melt's height is fixed by an assumed volume for each oxide, which the added thickness mostly repeats.", "note": "This is one small glass. Its step scatters from glass to glass by 0.6 to 1.2 V, depending on the layer, so only the mean of many is a prediction. A state's shares are as the DFT code divides it among the atoms, and another division would give other shares.", "zero_of_the_shifts": "The blank only adds HfO₂ to HfO₂, which should shift nothing, yet its vacuum step lies 0.26 ± 0.05 V from that of the stack with no layer, for an unknown cause. So the zero of these shifts is unsure by about that much, and those from the blank were mostly more negative than the measured ones.", "threshold_shift_of_all_cells_V": {"mean": -0.888, "standard_error": 0.074, "cells": 128, "mean_from_the_stack_with_no_layer": -0.624}, "r2SCAN": {"vacuum_step_hafnia_less_silica_eV": 0.932, "slab_gap_eV": 3.844, "highest_filled_state_shares": {"Si": 0.0, "O": 0.96, "Hf": 0.04, "La": 0.0, "Ba": 0.0}, "lowest_empty_state_shares": {"Si": 0.01, "O": 0.4, "Hf": 0.49, "La": 0.1, "Ba": 0.0}, "threshold_shift_V": -1.328, "largest_force_left_eV_per_angstrom": 0.048, "dopants": {"Ba": {"effective_coordination_number": 6.38, "oxygen_bond_angstrom": 2.796, "share_of_its_oxygens_on_Si": 0.69, "share_of_its_oxygens_on_Hf": 0.31}, "La": {"effective_coordination_number": 5.9, "oxygen_bond_angstrom": 2.479, "share_of_its_oxygens_on_Si": 0.5, "share_of_its_oxygens_on_Hf": 0.54}}, "Si_O_Si_bridges": 40, "oxygens_on_one_Si": 16, "O_O_bonds": 0}, "structure_from_the_learned_potentials": {"cell_angstrom": [10.5, 10.5, 31.0], "elements": "Si O O Si Si Si Si O O Si Si O Si O O O O O O Si O O Si O O O O Si O Si O Si O O O O O O Si O O O Si O Si O Si Si O Si O Si Si O O Si O O O O O O O Si O Si O O O O O O O O O O Hf O O O O O O Hf Hf O Hf Hf Hf Hf O Hf O O Hf Hf Hf O O O O O O Hf Hf O O O O O O O Hf O O Hf O O O O O Hf O Hf O O O O O O O Hf O Hf O Hf Hf O O O Hf O Hf Hf O La O O Ba O La La O La O La O Ba O O O O La", "tags": "1110011111001010100011011001101010001010101110000111001010011011011101011112112112111111121112112111212211211121221112212111221212211211211122111111111111111111111", "positions_angstrom": [[4.068, 4.111, 15.479], [4.213, 4.222, 11.145], [2.496, 7.77, 12.96], [3.596, 3.694, 6.848], [5.059, 10.08, 8.668], [7.847, 4.401, 12.215], [10.154, 5.922, 14.394], [9.466, 9.682, 12.375], [0.461, 1.94, 13.771], [1.344, 7.146, 12.044], [6.963, 6.134, 8.436], [6.933, 4.547, 8.726], [9.931, 9.124, 10.943], [4.485, 0.013, 5.458], [6.905, 8.418, 11.984], [4.47, 0.942, 7.972], [4.151, 3.614, 13.878], [0.477, 1.61, 8.115], [4.698, 9.013, 7.52], [1.615, 8.083, 7.307], [9.28, 4.262, 18.246], [10.2, 5.676, 9.605], [4.222, 6.594, 6.801], [0.311, 3.842, 11.711], [8.1, 3.549, 10.842], [10.227, 4.294, 7.457], [6.672, 10.283, 8.835], [3.836, 0.55, 11.319], [0.408, 4.452, 14.342], [5.058, 1.201, 6.455], [7.929, 0.123, 17.207], [3.952, 9.093, 6.057], [9.995, 10.421, 9.946], [4.401, 7.62, 5.52], [2.312, 8.982, 6.098], [0.42, 6.954, 7.235], [0.098, 6.769, 13.057], [8.428, 6.353, 7.733], [4.257, 3.134, 9.911], [5.656, 6.439, 7.544], [0.865, 8.382, 11.109], [4.059, 3.789, 8.396], [10.437, 3.33, 13.217], [3.39, 1.865, 10.396], [7.195, 3.257, 9.557], [4.502, 2.638, 6.004], [7.608, 0.792, 7.936], [0.862, 3.185, 7.932], [8.03, 2.126, 8.807], [7.592, 7.36, 11.037], [5.451, 4.594, 16.148], [0.771, 4.777, 10.469], [9.959, 5.845, 7.974], [2.048, 3.235, 6.832], [8.908, 8.03, 10.349], [10.395, 0.1, 8.369], [6.679, 6.934, 9.786], [1.39, 3.783, 9.359], [3.802, 5.15, 6.2], [4.411, 9.972, 10.146], [5.036, 0.889, 12.374], [8.996, 0.065, 7.507], [4.743, 6.015, 13.074], [4.81, 4.48, 12.646], [0.916, 9.347, 8.108], [7.723, 1.113, 15.898], [5.807, 2.566, 9.974], [5.214, 8.658, 14.552], [6.688, 1.162, 6.62], [1.766, 5.87, 11.153], [2.917, 7.122, 7.716], [8.008, 5.972, 11.86], [4.608, 9.976, 16.97], [7.344, 0.249, 14.54], [9.657, 10.093, 20.503], [6.798, 0.365, 25.542], [0.354, 4.869, 19.32], [9.01, 2.343, 20.72], [8.728, 6.141, 23.902], [0.109, 6.727, 18.208], [7.318, 2.522, 18.673], [9.992, 4.101, 23.161], [1.252, 3.736, 20.826], [7.922, 4.037, 19.921], [1.056, 0.28, 19.615], [0.224, 6.627, 15.742], [2.682, 9.565, 17.146], [5.756, 6.151, 20.817], [0.064, 2.495, 22.076], [5.326, 5.941, 24.412], [9.349, 5.222, 20.762], [5.566, 2.581, 22.633], [6.33, 4.0, 21.114], [3.639, 9.533, 24.37], [10.168, 8.042, 19.832], [10.411, 6.007, 22.526], [7.665, 7.719, 23.196], [3.875, 10.471, 21.567], [1.671, 4.533, 17.762], [6.502, 0.029, 19.619], [6.71, 4.943, 25.386], [9.774, 9.179, 15.208], [0.43, 7.642, 23.666], [5.558, 9.984, 24.352], [5.544, 9.63, 21.065], [6.767, 8.099, 21.456], [7.472, 2.808, 23.452], [6.372, 6.078, 22.732], [3.812, 5.533, 20.61], [3.742, 7.801, 22.113], [2.05, 2.604, 23.287], [9.379, 7.746, 21.701], [2.802, 0.676, 23.114], [6.124, 8.012, 24.522], [4.068, 2.656, 21.31], [8.407, 0.895, 19.152], [4.889, 8.033, 19.797], [6.444, 0.397, 22.735], [4.684, 4.228, 23.389], [2.59, 0.688, 18.447], [3.572, 6.673, 24.914], [2.884, 4.08, 22.174], [7.76, 7.592, 16.38], [9.619, 8.181, 16.881], [8.607, 9.399, 23.813], [9.951, 0.933, 23.257], [6.849, 5.73, 19.237], [8.963, 2.528, 25.491], [10.306, 1.399, 18.465], [1.899, 5.767, 22.879], [4.519, 1.419, 23.938], [2.913, 7.391, 20.332], [2.819, 7.56, 18.238], [8.24, 1.057, 24.372], [1.024, 6.465, 20.521], [10.26, 9.488, 22.613], [8.365, 4.184, 24.587], [1.442, 8.91, 20.55], [0.632, 9.273, 18.024], [1.35, 1.025, 21.409], [2.522, 7.8, 23.67], [1.517, 9.731, 23.418], [1.888, 6.361, 16.927], [3.857, 7.306, 14.314], [3.362, 2.842, 16.181], [0.971, 10.042, 13.715], [8.951, 2.195, 15.889], [2.523, 8.051, 15.72], [4.654, 2.326, 18.65], [8.795, 3.506, 13.2], [4.743, 0.708, 14.785], [0.909, 2.282, 16.458], [3.18, 5.543, 15.48], [6.353, 8.59, 17.884], [6.346, 2.009, 16.028], [7.685, 8.378, 14.155], [6.37, 4.008, 12.697], [7.461, 0.794, 11.804], [2.613, 0.066, 12.218], [8.599, 8.494, 18.677], [8.575, 5.798, 14.548], [2.108, 0.323, 15.677], [7.687, 4.234, 16.364]]}, "structure_after_r2SCAN": {"cell_angstrom": [10.5, 10.5, 31.0], "elements": "Si O O Si Si Si Si O O Si Si O Si O O O O O O Si O O Si O O O O Si O Si O Si O O O O O O Si O O O Si O Si O Si Si O Si O Si Si O O Si O O O O O O O Si O Si O O O O O O O O O O Hf O O O O O O Hf Hf O Hf Hf Hf Hf O Hf O O Hf Hf Hf O O O O O O Hf Hf O O O O O O O Hf O O Hf O O O O O Hf O Hf O O O O O O O Hf O Hf O Hf Hf O O O Hf O Hf Hf O La O O Ba O La La O La O La O Ba O O O O La", "tags": "1110011111001010100011011001101010001010101110000111001010011011011101011112112112111111121112112111212211211121221112212111221212211211211122111111111111111111111", "positions_angstrom": [[4.118, 4.44, 15.4], [4.242, 4.332, 11.091], [2.548, 7.919, 12.843], [3.596, 3.694, 6.848], [5.059, 10.08, 8.668], [7.871, 4.506, 12.164], [10.216, 6.149, 14.344], [9.518, 9.722, 12.352], [0.499, 2.12, 13.754], [1.416, 7.256, 11.938], [6.963, 6.134, 8.436], [6.933, 4.547, 8.726], [9.957, 9.168, 10.914], [4.485, 0.013, 5.458], [6.934, 8.508, 11.933], [4.47, 0.942, 7.972], [4.146, 3.861, 13.824], [0.477, 1.61, 8.115], [4.698, 9.013, 7.52], [1.615, 8.083, 7.307], [9.294, 4.824, 18.172], [10.219, 5.707, 9.591], [4.222, 6.594, 6.801], [0.346, 3.98, 11.724], [8.13, 3.58, 10.834], [10.227, 4.294, 7.457], [6.672, 10.283, 8.835], [3.874, 0.608, 11.304], [0.414, 4.641, 14.357], [5.058, 1.201, 6.455], [7.988, 0.535, 17.213], [3.952, 9.093, 6.057], [9.994, 10.481, 9.937], [4.401, 7.62, 5.52], [2.312, 8.982, 6.098], [0.42, 6.954, 7.235], [0.181, 6.877, 12.954], [8.428, 6.353, 7.733], [4.283, 3.184, 9.92], [5.656, 6.439, 7.544], [0.901, 8.445, 10.968], [4.059, 3.789, 8.396], [10.449, 3.506, 13.234], [3.409, 1.924, 10.395], [7.212, 3.267, 9.563], [4.502, 2.638, 6.004], [7.608, 0.792, 7.936], [0.862, 3.185, 7.932], [8.03, 2.126, 8.807], [7.612, 7.438, 10.996], [5.514, 4.964, 15.992], [0.82, 4.843, 10.446], [9.959, 5.845, 7.974], [2.048, 3.235, 6.832], [8.922, 8.102, 10.291], [10.395, 0.1, 8.369], [6.687, 6.973, 9.761], [1.39, 3.783, 9.359], [3.802, 5.15, 6.2], [4.402, 10.001, 10.139], [5.087, 0.968, 12.329], [8.996, 0.065, 7.507], [4.778, 6.228, 12.972], [4.832, 4.682, 12.578], [0.916, 9.347, 8.108], [7.775, 1.436, 15.849], [5.822, 2.591, 9.984], [5.281, 8.868, 14.517], [6.688, 1.162, 6.62], [1.837, 5.962, 11.056], [2.917, 7.122, 7.716], [8.069, 6.052, 11.777], [4.658, 10.331, 16.92], [7.391, 0.512, 14.533], [9.689, 10.618, 20.381], [6.838, 0.948, 25.471], [0.395, 5.369, 19.244], [9.037, 2.932, 20.635], [8.768, 6.725, 23.831], [0.244, 7.183, 18.122], [7.351, 3.104, 18.571], [10.032, 4.684, 23.09], [1.296, 4.294, 20.773], [7.944, 4.641, 19.828], [1.093, 0.785, 19.539], [0.291, 6.923, 15.647], [2.731, 9.926, 17.096], [5.785, 6.711, 20.781], [0.106, 3.072, 22.014], [5.366, 6.525, 24.341], [9.384, 5.805, 20.668], [5.604, 3.175, 22.572], [6.375, 4.609, 21.052], [3.678, 10.116, 24.299], [10.228, 8.537, 19.776], [10.451, 6.583, 22.472], [7.704, 8.303, 23.125], [3.907, 11.053, 21.478], [1.715, 4.946, 17.711], [6.564, 0.6, 19.568], [6.75, 5.526, 25.315], [9.805, 9.473, 15.157], [0.47, 8.226, 23.595], [5.598, 10.567, 24.281], [5.581, 10.214, 21.001], [6.788, 8.676, 21.389], [7.512, 3.391, 23.381], [6.429, 6.653, 22.675], [3.847, 6.088, 20.57], [3.787, 8.358, 22.044], [2.09, 3.188, 23.216], [9.417, 8.317, 21.645], [2.842, 1.26, 23.043], [6.164, 8.595, 24.451], [4.116, 3.235, 21.246], [8.452, 1.481, 19.1], [4.896, 8.619, 19.74], [6.483, 0.98, 22.664], [4.724, 4.812, 23.318], [2.596, 1.128, 18.297], [3.612, 7.256, 24.843], [2.931, 4.665, 22.104], [7.824, 7.906, 16.348], [9.669, 8.51, 16.842], [8.647, 9.982, 23.742], [9.991, 1.516, 23.186], [6.856, 6.352, 19.173], [9.003, 3.112, 25.42], [10.363, 1.931, 18.399], [1.939, 6.351, 22.808], [4.558, 2.002, 23.867], [2.952, 7.923, 20.268], [2.887, 7.974, 18.149], [8.28, 1.64, 24.302], [1.068, 6.993, 20.445], [10.306, 10.065, 22.549], [8.404, 4.767, 24.516], [1.497, 9.442, 20.487], [0.662, 9.731, 17.953], [1.358, 1.574, 21.32], [2.562, 8.384, 23.599], [1.557, 10.315, 23.347], [1.961, 6.738, 16.847], [3.908, 7.551, 14.219], [3.431, 3.21, 16.172], [1.029, 10.211, 13.724], [8.999, 2.517, 15.81], [2.575, 8.411, 15.602], [4.719, 2.705, 18.576], [8.811, 3.683, 13.202], [4.788, 1.002, 14.768], [1.028, 2.603, 16.391], [3.22, 5.86, 15.39], [6.44, 8.97, 17.887], [6.394, 2.329, 15.959], [7.703, 8.592, 14.133], [6.379, 4.165, 12.636], [7.52, 0.886, 11.819], [2.65, 0.143, 12.198], [8.662, 8.843, 18.617], [8.633, 6.085, 14.479], [2.248, 0.648, 15.566], [7.74, 4.533, 16.29]]}, "run_times": ["melt and quench of 2 cells with the learned potential PET-MAD, 64 runs (163 atoms): 2,052 to 6,384 s each on 4 vCPUs (AMD EPYC, Intel Xeon).", "r²SCAN relaxation, 128 runs (163 atoms): 150 to 1,364 s each on 16 vCPUs (AMD EPYC, Intel Xeon).", "HSE06 single point, 4 runs (163 atoms): 572 to 714 s each on 16 vCPUs (AMD EPYC)."]}